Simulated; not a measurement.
{"formula": "NiCu2Au", "space_group": "P4/mmm", "property": "electric field gradients and quadrupole couplings", "method": {"name": "r²SCAN", "program": "our DFT code", "known_error": "These runs use's own PAW data, which differ from the ground state's."}, "notes": ["The gradients are for atoms at rest. Vzz is the tensor's principal value of largest size. A coupling is the size of eQVzz/h, for the isotope's tabulated quadrupole moment Q (Stone, IAEA, INDC(NDS)-0833, 2021).", "Spin–orbit coupling is left out, which can move the gradients at and beside Au. In our tests it moved some heavy elements' by next to nothing, and Bi's in Bi₂Se₃ by over half."], "caution": "Some of these results are doubtful; see the notes after them.", "structure": {"cell": {"a": 2.827, "c": 6.35}, "sites": [["Ni", "1a", 0, 0, 0], ["Cu", "2h", 0.5, 0.5, 0.2186], ["Au", "1b", 0, 0, 0.5]], "relaxed_in": "r²SCAN", "starting_structure": "a calculated one from the Alexandria database"}, "values": {"sites": {"Ni": {"Vzz_1e21_V_per_m2": -0.03}, "Cu": {"Vzz_1e21_V_per_m2": -0.41, "asymmetry": 0.0, "isotope": "63Cu", "quadrupole_coupling_size_MHz": 2.2, "highest_NQR_line_MHz": 1.1}, "Au": {"Vzz_1e21_V_per_m2": 1.17, "asymmetry": 0.0, "Vzz_axis": "along c", "isotope": "197Au", "quadrupole_coupling_size_MHz": 15.5, "highest_NQR_line_MHz": 7.76}}}, "ground_state": {"method": "r²SCAN", "program": "our DFT code", "energy_above_hull_meV_per_atom": 78, "magnetic_order": "none"}, "notes_on_the_results": {"notes": ["By Löwdin's projections in our DFT code, Au's d orbitals hold 9.75 electrons, and dxy + dx²−y² − (dxz + dyz)/2 − dz² is −0.01, with z along the axis of Vzz. These counts move charge from anions to cations, so they compare only between sites with like neighbours, and to about 0.03 electron. A positive imbalance makes Vzz more positive, but uneven p orbitals, which aren't counted, often outweigh it.", "The gradient at Au is less sure than the known error says. Those of linear gold(I) were 11 to 38% too small, and those of square-planar gold(III) up to 1.9 mm/s off, most of all where the measured one is near zero.", "The gradient at Ni is less sure than the known error says. In our repeats of gradients over 0.3 × 10²¹ V/m² that passed our other checks, our DFT code's and VASP's sizes differed by over a quarter at 17 of 48 sites of Ni, against 4% of the sites of most other elements.", "At Ni and Cu, a coarser mesh of k-points may change the gradient by up to a quarter, or by 0.04 × 10²¹ V/m² where it is small.", "At Ni the asymmetry comes out as 0.00, and 61Ni's coupling and highest NQR line as 0.106 and 0.053 MHz. Only Vzz is given as a value, and it shows only that the gradient is near zero, since in a metal so small a one may be mostly the k-mesh's noise."]}, "run_times": {"this_property": ["Our DFT code, r²SCAN single point with electric field gradients (4 atoms, 19,200 k-points): 98 s on 4 vCPUs (Intel Xeon).", "Our DFT code, r²SCAN single point with electric field gradients on a coarser k-mesh as a check (4 atoms, 7,744 k-points): 83 s on 4 vCPUs (Intel Xeon).", "Our DFT code, r²SCAN single point (4 atoms, 4,046 k-points): 20 s on 4 vCPUs (AMD EPYC).", "Together these used 13 vCPU-minutes."]}}